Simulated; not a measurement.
{"formula": "K4Ce3VO8", "space_group": "R-3m", "property": "Bader charges", "method": {"name": "r²SCAN+U (U = 1 eV on Ce and 1 eV on V), with Bader's analysis of the density", "program": "our DFT code", "known_error": "In our tests on over 100 crystals, our DFT code's and VASP's mean charges of an element differed by 0.01 e in the median, and by about 0.3 e at most, in perchlorates, where our DFT code's match a calculation with all the electrons."}, "notes": ["A Bader charge is not an oxidation state: in a salt it's usually smaller, and in an alloy it also counts how the atoms share the space.", "Our own script averages the atoms' charges, and gives any maximum of the density on a bond between two like atoms of a non-metal or metalloid to those atoms.", "Electrons between the atoms, as in an electride, count as an atom's unless the density has a maximum there.", "The remaining notes are on the crystal's structure and ground state.", "r²SCAN+U can choose the wrong magnetic order, or give one to a crystal that really has none."], "caution": "The crystal's structure or ground state is in some doubt; see the notes after the results.", "values": {"mean_charges_e": {"K": 0.81, "Ce": 2.13, "V": 1.51, "O": -1.39}, "mean_basin_volumes_Å3": {"K": 18.8, "Ce": 17.2, "V": 12.3, "O": 15.8}}, "structure": {"cell": {"a": 7.041, "c": 18.551}, "sites": [["K", "3a", 0, 0, 0], ["K", "9e", 0.5, 0, 0], ["Ce", "9d", 0.5, 0, 0.5], ["V", "3b", 0, 0, 0.5], ["O", "6c", 0, 0, 0.2318], ["O", "18h", 0.1646, 0.8354, 0.5625]], "relaxed_in": "r²SCAN+U (U = 1 eV on Ce and 1 eV on V)", "starting_structure": "a calculated one from the Alexandria database"}, "ground_state": {"method": "r²SCAN+U", "program": "our DFT code", "energy_above_hull_meV_per_atom": 86, "magnetic_order": "ferromagnetic", "kind_of_order_is_decided_in_this_method": false}, "notes_on_the_results": {"notes": ["The remaining notes are on the crystal's structure and ground state.", "The lowest calculated mixture of competing phases rests on the fitted energy of V, with which that metal's compounds are usually off by 0.1 eV for each of its atoms, and seldom by over 0.3. Alloys and other metal-rich compounds of V are left out in r²SCAN+U, and one of them might lower the mixture.", "The magnetic order is undecided, since the lowest states are too close to rank with confidence.", "The ground state's Fermi level lies less than 0.1 eV below a gap of about 1.4 eV, with 1 hole between them for every 16 atoms.", "The crystal comes out as a metal with its U, which suits insulators: a U favours moments, and an order of charges or orbitals that would open a gap can be missed."]}, "run_times": {"this_property": ["Our DFT code, r²SCAN+U single point with Bader charges (16 atoms, 1,024 k-points, spin-polarised): 2.2 min on 16 vCPUs (Intel Xeon)."]}}